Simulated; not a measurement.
{"formula": "Sr6Se5S", "space_group": "C2/m", "property": "phonon spectrum", "method": {"name": "harmonic phonons by finite displacements in r²SCAN+rVV10", "program": "The DFT code for the forces and phonopy 4.13 for the interpolation, with our own scripts for the force constants and sums", "known_error": "In our tests of r²SCAN on insulators without moments, the highest optical frequency at Γ, without any longitudinal shift, was typically 1.3% from the measured one (91 crystals) and the entropy at 298 K 1.2% (62), with nine in ten within about 6 and 4%, but one soft polar mode was 30% too low."}, "notes": ["The force constants are from frozen waves at 6 distinct wavevectors, on a superlattice that is at least 15 Å across.", "The LO–TO splitting is from Born charges and ε∞ found by perturbation theory with r²SCAN.", "The optical frequencies at Γ are without the shift of the longitudinal modes.", "The sums over the modes are given whether or not the crystal survives to each temperature, and leave out anharmonicity and thermal expansion.", "An instability between the calculated wavevectors could be missed, as could a weak one to a uniform strain.", "The Debye temperature is that of a Debye spectrum with the same mean frequency, and can lie far from the usual one, which rests on the sound waves.", "The dispersion's lines are in the reciprocal axes of the conventional cell, and run from Γ up to the wave that doubles the primitive cell. A point with * is interpolated, which is least sure for the lowest branches, and can make a real mode imaginary. At ζ = 0 the longitudinal modes have their shift for that direction.", "Wavevectors q are in the reciprocal axes of the conventional cell. After ≡ comes the shortest equivalent one.", "The remaining notes are on the crystal's structure and ground state.", "The gap in r²SCAN+rVV10 is typically 20 to 30% too narrow, by our tests."], "values": {"has_imaginary_modes": false, "highest_frequency_cm-1": 232, "optical_frequencies_at_gamma_cm-1": [92, 94, 94, 96, 97, 99, 100, 103, 104, 105, 123, 123, 127, 129, 129, 130, 130, 132, 135, 137, 147, 148, 149, 150, 152, 152, 154, 155, 157, 173, 194, 195, 196], "highest_longitudinal_frequency_at_gamma_cm-1": 232, "frequencies_at_zone_boundary_cm-1": {"q = (1, 0, 0) ≡ (0, 1, 0)": [55, 57, 71, 71, 76, 78, 94, 95, 98, 100, 101, 104, 105, 105, 110, 123, 124, 127, 129, 131, 132, 135, 140, 147, 150, 153, 153, 153, 153, 157, 163, 172, 189, 196, 196, 223], "q = (1/2, 1/2, 0)": [58, 60, 72, 75, 83, 86, 86, 91, 97, 103, 103, 106, 106, 110, 116, 119, 121, 124, 128, 140, 141, 142, 143, 147, 147, 148, 149, 150, 156, 156, 161, 161, 186, 196, 198, 220], "q = (1/2, 1/2, 1/2)": [63, 66, 70, 71, 71, 76, 76, 80, 93, 98, 103, 105, 111, 118, 120, 121, 122, 123, 127, 135, 140, 141, 143, 145, 148, 151, 152, 154, 155, 156, 161, 172, 179, 196, 200, 214], "q = (0, 0, 1/2)": [64, 64, 67, 67, 92, 93, 93, 94, 96, 96, 97, 99, 100, 105, 124, 125, 128, 131, 131, 133, 134, 138, 139, 140, 147, 147, 149, 153, 154, 156, 156, 164, 195, 195, 200, 230], "q = (1, 0, 1/2) ≡ (0, 1, 1/2)": [67, 68, 70, 71, 80, 82, 83, 84, 86, 88, 99, 103, 116, 122, 123, 123, 130, 132, 133, 134, 134, 139, 139, 144, 146, 148, 151, 155, 156, 157, 161, 168, 170, 198, 206, 206]}, "dispersion_cm-1": {"(ζ, 0, 0)": {"ζ = 0": [0, 0, 0, 92, 94, 94, 97, 97, 99, 99, 103, 104, 105, 123, 124, 127, 129, 129, 130, 132, 132, 135, 139, 147, 148, 149, 152, 152, 154, 155, 157, 173, 180, 194, 196, 232], "ζ = 1/2*": [65, 65, 68, 70, 82, 83, 85, 92, 96, 97, 98, 99, 102, 120, 124, 124, 130, 132, 132, 134, 134, 136, 138, 145, 145, 148, 150, 153, 154, 158, 160, 164, 180, 197, 201, 221], "ζ = 1": [55, 57, 71, 71, 76, 78, 94, 95, 98, 100, 101, 104, 105, 105, 110, 123, 124, 127, 129, 131, 132, 135, 140, 147, 150, 153, 153, 153, 153, 157, 163, 172, 189, 196, 196, 223]}, "(0, ζ, 0)": {"ζ = 0": [0, 0, 0, 92, 94, 94, 97, 97, 99, 100, 103, 104, 105, 123, 123, 127, 129, 129, 130, 130, 132, 137, 139, 147, 149, 150, 152, 152, 153, 155, 157, 173, 178, 195, 196, 232], "ζ = 1/2*": [29, 41, 54, 79, 79, 91, 95, 95, 97, 98, 104, 105, 106, 107, 122, 123, 126, 127, 129, 132, 133, 138, 142, 148, 149, 151, 154, 154, 157, 158, 162, 166, 180, 196, 196, 228], "ζ = 1": [55, 57, 71, 71, 76, 78, 94, 95, 98, 100, 101, 104, 105, 105, 110, 123, 124, 127, 129, 131, 132, 135, 140, 147, 150, 153, 153, 153, 153, 157, 163, 172, 189, 196, 196, 223]}, "(0, 0, ζ)": {"ζ = 0": [0, 0, 0, 92, 94, 94, 97, 97, 99, 99, 103, 104, 105, 123, 123, 127, 129, 129, 130, 131, 132, 135, 140, 148, 149, 149, 150, 152, 154, 155, 157, 173, 181, 194, 195, 232], "ζ = 1/4*": [34, 35, 49, 89, 89, 94, 95, 95, 96, 96, 100, 100, 103, 124, 125, 128, 130, 131, 131, 132, 133, 135, 136, 140, 148, 148, 151, 152, 155, 155, 157, 166, 193, 195, 195, 231], "ζ = 1/2": [64, 64, 67, 67, 92, 93, 93, 94, 96, 96, 97, 99, 100, 105, 124, 125, 128, 131, 131, 133, 134, 138, 139, 140, 147, 147, 149, 153, 154, 156, 156, 164, 195, 195, 200, 230]}}, "density_of_states": {"bin_width_cm-1": 20, "percent_of_modes": [0, 1, 3, 9, 15, 12, 20, 24, 7, 4, 4, 1]}, "mean_frequency_cm-1": 127, "mean_frequency_by_element_cm-1": {"Sr": 118, "Se": 125, "S": 189}, "debye_temperature_of_the_mean_frequency_K": 243, "widest_gap_cm-1": 0, "zero_point_energy_meV_per_atom": 23.6, "vibrational_free_energy_meV_per_atom": {"50 K": 23, "100 K": 18, "200 K": -6, "298 K": -41, "600 K": -193, "1000 K": -454}, "vibrational_entropy_J_per_K_mol_atoms": {"50 K": 4.6, "100 K": 14.8, "200 K": 29.6, "298 K": 39.0, "600 K": 56.2, "1000 K": 68.8}, "isochoric_heat_capacity_J_per_K_mol_atoms": {"50 K": 9.9, "100 K": 18.9, "200 K": 23.2, "298 K": 24.1, "600 K": 24.7, "1000 K": 24.9}, "isochoric_specific_heat_at_298_K_J_per_g_K": 0.304, "mean_on_site_force_constant_N_per_m": {"Sr": 79, "Se": 78, "S": 70}, "rms_displacement_along_one_axis_at_298_K_Å": {"Sr": 0.096, "Se": 0.095, "S": 0.098}, "rms_displacement_along_one_axis_at_0_K_Å": {"Sr": 0.043, "Se": 0.044, "S": 0.055}, "rms_displacement_by_axis_at_298_K_Å": {"Sr": {"a": 0.096, "b": 0.096, "c": 0.096}, "Se": {"a": 0.095, "b": 0.095, "c": 0.095}, "S": {"a": 0.098, "b": 0.098, "c": 0.097}}}, "structure": {"cell": {"a": 7.6, "b": 13.162, "c": 7.598, "beta": 109.48}, "sites": [["Sr", "4i", 0.2546, 0, 0.7468], ["Sr", "8j", 0.2464, 0.3361, 0.7473], ["Se", "2a", 0, 0, 0], ["Se", "4g", 0, 0.3324, 0], ["Se", "4h", 0, 0.1666, 0.5], ["S", "2d", 0, 0.5, 0.5]], "relaxed_in": "r²SCAN+rVV10", "starting_structure": "a calculated one from the Alexandria database"}, "ground_state": {"method": "r²SCAN+rVV10", "program": "dft", "energy_above_hull_meV_per_atom": 4, "magnetic_order": "none"}, "notes_on_the_results": {"notes": ["The zone's boundary is listed only where a wave doubles the cell. The softest mode there has 53% of its kinetic energy on Sr and 47% on Se.", "The spectrum has no gap wider than 6 cm⁻¹."]}, "run_times": {"this_property": ["r²SCAN+rVV10 single point (12 atoms, 48 k-points): 27 s on 4 vCPUs (AMD EPYC).", "r²SCAN+rVV10 single point, 98 runs: from 8 s (12 atoms, 48 k-points) to 27 s (24 atoms, 24 k-points) on 16 vCPUs, summing to 27 min.", "r²SCAN DFPT permittivity and Born charges with their ground state (12 atoms, 3×3×3 k-mesh, further k-points of its own for the field's response): 39 s on 16 vCPUs (AMD EPYC).", "phonopy, phonon spectrum and thermal properties from given force constants (12 atoms): 2 s on 4 vCPUs (AMD EPYC).", "phonopy, phonon density of states from given force constants (12 atoms): 2 s on 4 vCPUs (AMD EPYC).", "phonopy, phonon dispersion from given force constants (12 atoms): 1 s on 4 vCPUs (AMD EPYC).", "Together these used 7.3 vCPU-hours."]}}